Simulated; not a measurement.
{"formula": "RhPtZn4", "space_group": "C2/m", "property": "relaxed structure and formation energy", "method": {"name": "r²SCAN", "program": "our DFT code", "known_error": "On alloys and other crystals with few anions or none in our tests, it missed measured formation enthalpies by 0.05 eV per atom and volumes by 1.5% on average. Its competing phases and elements may have used any of our builds. Put on one zero, their energies agreed within 0.13 meV per atom in nine of ten, but about one magnetic run in fifty ended in another state."}, "notes": ["A learned potential took the relaxation's first steps, and DFT finished it. No distortion of lower symmetry was looked for, except any that an order of spins or orbitals brings, so the crystal may be unstable against one.", "The values with spin–orbit coupling rest on a further run, with no atom moved. All the others leave it out. In our tests on six compounds, our DFT code and VASP differed by 0.01 eV per atom on average in the coupling's effect on the formation energy.", "The hull is built from a list of measured and predicted phases of these elements, in the same method. Most of those were relaxed by a learned potential and then loosely by DFT, which in a few left the potential's cell as it was.", "In our tests the cohesive energies of 22 transition metals missed by 0.4 eV per atom on average, and a compound carries its elements' errors in proportion.", "The states at the Fermi level are averaged over about 0.1 eV.", "A label such as Zn1 counts that element's sites, in the structure's order.", "The formation energy is relative to fcc Rh, fcc Pt and hcp Zn.", "Our list of phases has no other structure of this formula, so none was compared."], "values": {"formation_energy_eV_per_atom": -0.431, "energy_above_hull_meV_per_atom": 44, "cohesive_energy_eV_per_atom": 3.27, "band_gap_eV": 0.0, "states_at_fermi_level_per_eV_per_atom": 0.28, "unenhanced_sommerfeld_coefficient_mJ_per_K2_per_mol_of_atoms": 0.66, "density_g_per_cm3": 11.21, "volume_Å3_per_atom": 13.81, "magnetic_order": "none", "formation_energy_with_spin_orbit_eV_per_atom": -0.42, "band_gap_with_spin_orbit_eV": 0.0, "states_at_fermi_level_with_spin_orbit_per_eV_per_atom": 0.29, "dimensions_of_bonding": 3, "is_polar": false, "nearest_neighbours_Å": {"Zn–Zn": 2.62, "Rh–Zn": 2.64, "Pt–Zn": 2.67}, "neighbours": {"Rh": "10 Zn (8 at 2.64 and 2 at 2.70 Å) and 2 Pt at 2.84 Å [cuboctahedron]", "Pt": "10 Zn (8 at 2.67 and 2 at 2.70 Å) and 2 Rh at 2.84 Å [cuboctahedron]", "Zn1": "7 Zn at 2.62 to 2.90 Å, 3 Rh (2 at 2.64 and 1 at 2.70 Å) and 2 Pt at 2.67 Å [cuboctahedron]", "Zn2": "7 Zn at 2.62 to 2.90 Å, 2 Rh at 2.64 Å and 3 Pt (2 at 2.67 and 1 at 2.70 Å) [cuboctahedron]"}, "shortest_distances_of_other_pairs_Å": {"Rh–Rh": 3.63, "Pt–Pt": 3.63}, "lowest_mixture_of_other_formulas": [{"formula": "Rh2Zn5", "space_group": "Pbam", "share_of_atoms": 0.527, "formation_energy_eV_per_atom": -0.411, "structure_is_by_analogy": true}, {"formula": "Pt7Zn12", "space_group": "Pbam", "share_of_atoms": 0.409, "formation_energy_eV_per_atom": -0.542, "structure_is_from": "the Materials Project"}, {"formula": "RhPtZn2", "space_group": "Fm-3m", "share_of_atoms": 0.065, "formation_energy_eV_per_atom": -0.58, "structure_is_from": "the Materials Project"}], "energy_above_that_mixture_meV_per_atom": 44}, "structure": {"cell": {"a": 8.506, "b": 3.632, "c": 5.687, "beta": 109.37}, "sites": [["Rh", "2a", 0, 0, 0], ["Pt", "2c", 0, 0, 0.5], ["Zn", "4i", 0.3369, 0, 0.1636], ["Zn", "4i", 0.3365, 0, 0.6734]], "relaxed_in": "r²SCAN", "before_relaxation": {"source": "a calculated one from the Alexandria database", "space_group": "C2/m", "cell": {"a": 8.501, "b": 3.711, "c": 5.746, "beta": 108.21}, "sites": [["Rh", "2a", 0, 0, 0], ["Pt", "2c", 0, 0, 0.5], ["Zn", "4i", 0.3369, 0, 0.1658], ["Zn", "4i", 0.3367, 0, 0.6753]]}}, "notes_on_the_results": {"notes": ["No lower state came from starting with parallel or opposed spins."]}, "run_times": {"relaxation_and_ground_state": ["The learned potential PET-MAD, first guess at the structure, which DFT may not use (6 atoms): 13 s on 4 vCPUs (Intel Xeon).", "Our DFT code, r²SCAN single point, 6 runs (6 atoms): from 8 s (400 k-points, light settings) to 17 s (450 k-points, spin-polarised, light settings) on 4 vCPUs (AMD EPYC), summing to 75 s.", "Our DFT code, r²SCAN single point, 5 runs: from 9 s to 14 s (both of those: 12 atoms, 200 k-points, spin-polarised, light settings) on 16 vCPUs (AMD EPYC), summing to 55 s.", "Our DFT code, r²SCAN relaxation, 2 runs (6 atoms): 11 s (576 k-points, 6 steps) and 15 s (1,323 k-points, 4 steps) on 16 vCPUs (AMD EPYC).", "Our DFT code, r²SCAN single point with band energies (6 atoms, 576 k-points, bands at 743 k-points): 11 s on 16 vCPUs (AMD EPYC).", "Our DFT code, r²SCAN single point with density of states (6 atoms, 240 k-points, 1,920-point k-mesh for the density of states): 8 s on 16 vCPUs (AMD EPYC).", "Our DFT code, r²SCAN+SOC single point with density of states (6 atoms, 240 k-points, 1,920-point k-mesh for the density of states): 26 s on 16 vCPUs (AMD EPYC).", "Together these used 39 vCPU-minutes."]}}